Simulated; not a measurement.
{"formula": "EuGa2Se4", "space_group": "Fddd", "property": "relaxed structure and ground state", "method": {"name": "rVV10", "program": "VASP 6.6.1", "in_general": "The crystal is relaxed with density functional theory in VASP, a plane-wave PAW code, using rVV10, a nonlocal van der Waals functional, with spin. DFT starts from a learned potential's guess (PET-MAD or PET-OMat) where that lies near the starting structure, and from the starting structure too where the guess goes far. A few collinear magnetic orders are tried wherever a moment survives, and the relaxation keeps the starting symmetry unless such an order lowers it. All this is at 0 K, for perfectly ordered crystals, without zero-point energy, spin–orbit coupling or a Hubbard U. VASP gives the energies, forces and stresses, and our own optimiser moves the atoms and the cell, with the stress corrected for the finite cutoff.", "caveats": ["The ground state's runs didn't search the filling of the open d or f shell, so a state of lower energy, perhaps with a gap, may have been missed."]}, "caution": "Some of these results are doubtful; see the notes after them.", "values": {"volume_Å3_per_atom": 26.94, "density_g_per_cm3": 5.35, "formation_energy_eV_per_atom": -0.994, "band_gap_eV": 0.0, "magnetic_order": "antiferromagnetic", "net_spin_moment_μB_per_formula_unit": 0.0, "largest_atomic_spin_moment_μB": 6.79}, "structure": {"origin_choice": 2, "cell": {"a": 13.015, "b": 21.478, "c": 21.587}, "sites": [["Eu", "8a", 0.125, 0.125, 0.125], ["Eu", "8b", 0.125, 0.125, 0.625], ["Eu", "16g", 0.125, 0.125, 0.3729], ["Ga", "32h", 0.0855, 0.304, 0.2498], ["Ga", "32h", 0.1235, 0.2613, 0.7504], ["Se", "32h", 0.0011, 0.2501, 0.3384], ["Se", "32h", 0.0012, 0.2503, 0.6623], ["Se", "32h", -0.0033, 0.3431, 0.4988], ["Se", "32h", 0.0167, 0.0842, 0.7512]], "relaxed_in": "rVV10", "starting_structure": "a measured one from the Crystallography Open Database", "before_relaxation": {"space_group": "Fddd", "origin_choice": 2, "cell": {"a": 12.736, "b": 21.336, "c": 21.579}, "sites": [["Eu", "8a", 0.125, 0.125, 0.125], ["Eu", "8b", 0.125, 0.125, 0.625], ["Eu", "16g", 0.125, 0.125, 0.3731], ["Ga", "32h", 0.0842, 0.3044, 0.2498], ["Ga", "32h", 0.1233, 0.2614, 0.7506], ["Se", "32h", 0.0012, 0.2502, 0.3352], ["Se", "32h", 0.0014, 0.2502, 0.665], ["Se", "32h", 0.0008, 0.3432, 0.4986], ["Se", "32h", 0.0148, 0.0813, 0.751]]}}, "measured": ["Measured at an unlisted temperature: a = 12.736 Å, b = 21.336 Å and c = 21.579 Å (Revue de Chimie Minerale 18, 277, 1981; COD 1537039). The relaxed volume is 2.9% larger. In the measured cell, the relaxed fractional coordinates put every atom within 0.07 Å of its measured place."], "notes_on_the_results": {"notes": ["Relaxed EuGa₂Se₄: space group Fddd, 56 atoms in the primitive cell, 26.94 Å³ per atom, 5.35 g/cm³", "Neighbours: Eu1, Eu2 and Eu3 have 8 Se at 3.18 to 3.26 Å. Ga1 and Ga2 have 4 Se at 2.44 to 2.50 Å [GaSe₄, with angles of 99 to 124°]. Se1 and Se2 have 2 Ga at 2.49 to 2.50 Å (80 to 81° apart) and 2 Eu at 3.22 to 3.26 Å. Se3 and Se4 have 2 Ga at 2.44 to 2.50 Å (108 to 109° apart) and 2 Eu at 3.18 to 3.19 Å. The shortest Ga–Ga distance is 3.21 Å and Eu–Ga 3.99 Å.", "Formation energy: −0.994 eV per atom, from bcc Eu (space group Im-3m, antiferromagnetic in rVV10), α-Ga (space group Cmce) and trigonal Se (space group P3_121).", "Magnetism: undecided, since the lowest states are too close to rank with confidence. One has a net moment of 7.0 μB per formula unit, and the results here are for another, which is antiferromagnetic, with no net moment. Spins are parallel out to 5.44 Å, and opposed in all of the Eu1–Eu3 pairs at 6.28 Å and in all of the Eu2–Eu3 pairs at 6.28 Å. The spins form alternating (010) layers, 5.4 Å apart. The pairs that Se bridges at over 140° are Eu–Se–Eu at 6.28 Å (150 to 153°), all opposed. The moments within atomic spheres, whose radii are about 0.4 of each atom's shortest bond and so grow with it, are Eu1 ±6.79, Eu2 ±6.79, Eu3 ±6.79 μB. A doubled cell would be over our limit of 80 atoms, so spins that are one cell apart were parallel in every start.", "This is the lowest state found from seven collinear starts. On the structure relaxed from parallel spins, rougher runs with fewer k-points give the states these energies in meV per Eu, by the share of pairs that are opposed: this order (none of Eu1–Eu3 at 5.35 Å, none of Eu2–Eu3 at 5.45 Å, all of Eu1–Eu3 at 6.28 Å and all of Eu2–Eu3 at 6.28 Å), −2.0; all of Eu1–Eu3 at 5.35 Å, all of Eu2–Eu3 at 5.45 Å, all of Eu1–Eu3 at 6.28 Å and all of Eu2–Eu3 at 6.28 Å, −1.9; all of Eu1–Eu3 at 5.35 Å, all of Eu2–Eu3 at 5.45 Å, none of Eu1–Eu3 at 6.28 Å and none of Eu2–Eu3 at 6.28 Å, −1.5; parallel, 0. With each relaxed and with the full k-points, this state lies 0.3 meV per Eu below parallel spins. The list leaves out further states, from −1.1 up.", "Band gap (rVV10): none, or under 0.05 eV, as the valence and conduction bands touch or nearly do. The density of states at the Fermi level, averaged over about 0.1 eV, is 0.35 per eV per atom. But rVV10 puts europium's filled 4f states too high, which often closes a gap. The electrons here nearly fill whole bands, so the real crystal may well be a semiconductor."], "on_the_method": {"caveats": ["The density of states at the Fermi level, averaged over about 0.1 eV, is 0.35 per eV per atom. But rVV10 puts europium's filled 4f states too high, which often closes a gap."]}}, "run_times": {"this_calculation": ["The learned potential PET-OMat, first guess at the structure, which DFT may not use (56 atoms): 11 s on 4 vCPUs (AMD EPYC).", "VASP, rVV10 single point, 10 runs (56 atoms, spin-polarised): from 37 min (4 k-points, light settings) to 1.8 h (32 k-points) on 32 vCPUs, summing to 10 h.", "The learned potential PET-OMat, finite-difference Hessian to precondition DFT's relaxation, 2 runs (56 atoms): 11 to 16 s each on 4 vCPUs.", "VASP, rVV10 relaxation, 2 runs (56 atoms, 16 k-points, spin-polarised, 5 steps): 2.9 to 5.7 h each on 32 vCPUs.", "VASP, rVV10 single point with band energies (56 atoms, 32 k-points, bands at 38 k-points, spin-polarised): 5.1 h on 32 vCPUs (Intel Xeon).", "Together these used 758 vCPU-hours."]}}